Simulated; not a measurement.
{"formula": "ThFe2SiC", "space_group": "Cmcm", "property": "electric field gradients and quadrupole couplings", "method": {"name": "r²SCAN", "program": "dft", "known_error": "In our tests on 74 crystals, none a known magnet or with a U, 83 quadrupole couplings lay typically 10% from the measured ones, but small ones can be far off, and in four salts with nearly degenerate d orbitals Fe's Mössbauer splittings were mostly 1.6 to 3 times too large."}, "notes": ["The gradients are for atoms at rest. Vzz is the tensor's principal value of largest size. A coupling is the size of eQVzz/h, for the isotope's tabulated quadrupole moment Q (Stone, IAEA, INDC(NDS)-0833, 2021).", "Spin–orbit coupling is left out, which can move the gradients at and beside Th. In our tests it moved some heavy elements' by next to nothing, and Bi's in Bi₂Se₃ by over half.", "We haven't compared a gradient at Th with measurement, so the known error doesn't cover it.", "The gradients are those of the magnetic state, whose order, uneven filling of the orbitals or slight distortion can give a site a gradient or an asymmetry that the structure's symmetry forbids. Where it makes a site's atoms differ, the largest is given. An NQR line leaves out the hyperfine field of that order, which would split it.", "The remaining notes are on the crystal's structure and ground state.", "r²SCAN can give a metal moments that are too large, or that the real one lacks, and can choose the wrong order."], "caution": "Some of these results are doubtful; see the notes after them.", "structure": {"cell": {"a": 3.766, "b": 10.986, "c": 7.194}, "sites": [["Th", "4c", 0, 0.4533, 0.25], ["Fe", "8f", 0, 0.1679, 0.0557], ["Si", "4c", 0, 0.7306, 0.25], ["C", "4a", 0, 0, 0]], "relaxed_in": "r²SCAN", "starting_structure": "a calculated one from the Materials Project"}, "values": {"sites": {"Th": {"Vzz_1e21_V_per_m2": 20.0, "asymmetry": 0.78, "Vzz_axis": "along b", "isotope": "229Th", "quadrupole_coupling_size_MHz": 1504, "highest_NQR_line_MHz": 412}, "Fe": {"Vzz_1e21_V_per_m2": 1.97, "asymmetry": 0.36}, "Si": {"Vzz_1e21_V_per_m2": -0.82, "asymmetry": 0.17}, "C": {"Vzz_1e21_V_per_m2": -1.39, "asymmetry": 0.31}}}, "ground_state": {"method": "r²SCAN", "program": "dft", "energy_above_hull_meV_per_atom": 0, "magnetic_order": "antiferromagnetic"}, "notes_on_the_results": {"notes": ["At Fe, Si and C, a coarser mesh of k-points may change the gradient by up to a quarter, or by 0.04 × 10²¹ V/m² where it is small."]}, "run_times": {"this_property": ["r²SCAN single point with electric field gradients, 2 runs (20 atoms, spin-polarised): 52 s (300 k-points) and 92 s (672 k-points) on 16 vCPUs (AMD EPYC)."]}}